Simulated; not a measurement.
{"formula": "CuVCl4", "space_group": "P2/m", "property": "one free layer's structure and bands, and the energy to peel it off the crystal", "method": {"name": "r²SCAN+U+rVV10 (U = 1 eV on V)", "program": "dft", "known_error": "Layers with moments or a Hubbard U are all but untested against measurement, and in our tests of r²SCAN+rVV10 on others its exfoliation energies lay within the wide scatter of measurements for three crystals and 35% under the one measurement for a fourth, and of gapless layers only graphene has been compared, whose work function it put 0.3 eV too low."}, "notes": ["The layer's gap and levels depend on the Hubbard U, and on the program: in our tests on three such layers, two programs' gaps differed by 0.03 to 0.5 eV.", "The layer's values leave out spin–orbit coupling.", "The free layer keeps the order of spins that it has within the crystal, and no other was tried.", "The shortest contact between the crystal's layers is Cl–Cl.", "The layer was relaxed with about 14 Å of vacuum between its images, keeping its symmetry, and wasn't tested for distortions or unstable vibrations. Its cell is converged to about 0.3% by its stress, with any steps made between relaxations in fixed cells.", "The space group and the ground state are the bulk crystal's, as are the sizes of the errors in the later notes, though their warnings about the method hold for the layer too.", "The remaining notes are on the crystal's structure and ground state.", "r²SCAN binds monovalent Cu in halides too weakly against divalent Cu and the metal, by 0.3 to 0.5 eV for each Cu atom in our tests against measurement. So it makes the real CuCl, CuBr and CuI unstable, and halides with less Cu too stable.", "r²SCAN+U+rVV10 can choose the wrong magnetic order, or give one to a crystal that really has none."], "caution": "Some of these results are doubtful; see the notes after them.", "structure": {"free_layer": {"layer_group_in_its_standard_setting": "p2/m11", "cell": {"a": 3.489, "b": 6.301, "gamma": 90.0}, "columns": ["element", "x", "y", "height_Å", "moment_within_its_sphere_μB"], "atoms": [["Cu", 0.0, 0.0, 0.0, -0.37], ["V", 0.5, 0.5, 0.0, 2.19], ["Cl", 0.0, 0.6406, -1.45, 0.0], ["Cl", 0.5, 0.1664, -1.232, -0.1], ["Cl", 0.5, 0.8336, 1.232, -0.1], ["Cl", 0.0, 0.3594, 1.45, 0.0]], "relaxed_in": "r²SCAN+U+rVV10 (U = 1 eV on V)"}, "bulk_crystal": {"cell": {"a": 5.752, "b": 3.495, "c": 6.281, "beta": 93.5}, "sites": [["Cu", "1a", 0, 0, 0], ["V", "1f", 0, 0.5, 0.5], ["Cl", "2m", 0.2502, 0, 0.6572], ["Cl", "2n", 0.2158, 0.5, 0.1779]], "relaxed_in": "r²SCAN+U+rVV10 (U = 1 eV on V)", "starting_structure": "a calculated one from the Alexandria database"}}, "values": {"exfoliation_energy_meV_per_Å2": 13.4, "exfoliation_energy_meV_per_atom": 49, "exfoliation_energy_from_a_better_stacking_meV_per_Å2": 13.9, "layer_band_gap_eV": 0.0, "layer_states_at_fermi_level_per_eV_per_atom": 0.58, "layer_gap_of_one_spin_eV": 3.9, "layer_work_function_eV": 6.04, "layer_magnetic_order": "ferrimagnetic", "layer_net_moment_μB_per_formula_unit": 2.0, "layer_thickness_between_outermost_nuclei_Å": 2.9, "layer_strain_when_freed_percent": {"least": -0.2, "greatest": 0.3}, "layer_spacing_in_the_crystal_Å": 5.74, "shortest_contact_between_layers_Å": 3.58}, "ground_state": {"method": "r²SCAN+U+rVV10", "program": "dft", "energy_above_hull_meV_per_atom": 3, "magnetic_order": "ferrimagnetic", "kind_of_order_is_decided_in_this_method": false}, "notes_on_the_results": {"notes": ["By an estimate from runs of rigid layers, the crystal would gain 0.6 meV/Å² by sliding its layers to another stacking.", "The layer is a half-metal, whose Fermi level lies in the gap of one spin.", "Its electrons with a Hubbard U keep the orbitals that they fill in the crystal.", "The remaining notes are on the crystal's structure and ground state.", "The magnetic order is undecided, since the lowest states are too close to rank with confidence.", "The crystal comes out as a metal with its U, which suits insulators: a U favours moments, and an order of charges or orbitals that would open a gap can be missed."]}, "run_times": {"this_property": ["r²SCAN+U+rVV10 single point, 9 runs (6 atoms, spin-polarised): from 27 s to 2.1 min (both of those: 1,728 k-points) on 16 vCPUs (Intel Xeon), summing to 7.9 min.", "r²SCAN+U+rVV10 relaxation in a fixed cell, 4 runs (6 atoms, 144 k-points, spin-polarised, cell with vacuum): from 21 s to 65 s (both of those: 4 steps) on 16 vCPUs, summing to 2.9 min.", "r²SCAN+U+rVV10 single point with band energies, 2 runs (6 atoms, 144 k-points, spin-polarised, cell with vacuum): 63 s (bands at 182 k-points) and 74 s (bands at 34 k-points) on 16 vCPUs (Intel Xeon).", "Together these used 3.5 vCPU-hours."]}}